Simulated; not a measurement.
{"material": "amorphous SiO₂/largely crystalline HfO₂ with an oxide layer of 50% Tb and 50% Ti", "family": "dipole layers between amorphous silica and largely crystalline hafnia", "design": {"dopant": "Tb", "codopant": "Ti", "share": 50}, "added_cations_1e14_per_cm2": {"Tb": 3.63, "Ti": 3.63}, "method": "Learned potentials made this structure. NEP89 quenched the two films, and PET-MAD relaxed them, and then, with every mass set to 25 u, melted the middle of the stack at 5000 K, held it at 3200 K for 4.5 ps, cooled it to 1400 K in 9 ps and then to 100 K, and relaxed it. r²SCAN in our DFT code at 500 eV (PAW, Γ point, dipole correction) then relaxed it for up to 12 steps, towards 0.12 eV/Å. Atoms tagged 0 stayed where the potentials put them, and those tagged 2 moved as one body. The undoped stacks' and crystalline oxides' values were calculated beforehand in our DFT code, with the same PAW files. A threshold shift is the vacuum step of a blank, which is the same stack with a layer of HfO₂, less this stack's. The learned potential is poor for open 4f shells, so it melted Y in place of Tb, and only the DFT relaxation tells the two apart. There Tb is trivalent, with its 4f electrons held in the core, so their levels are left out of the gap.", "check_against_measurements": "This method missed its check: for six elements, differences between mean shifts were 0.32 V off, where 0.25 was allowed and predicting no change gives 0.44. That supports a large change's direction, and not its size. The other quantities are unchecked. No measured shift was compared for Tb. Measured with Ti alone, in other stacks: about +0.25 V for 1 nm of its oxide (Maeng et al., Applied Physics Letters 96, 082905, 2010).", "limits": "There is no silicon channel, gate metal or fixed charge, and the layer was put at the interface by hand. The potentials have no explicit long-range electrostatics. PET-MAD's energies favour large dipoles more than r²SCAN's do, so it probably exaggerates differences between layers. The slab's free faces can set its gap. The melt's height is fixed by an assumed volume for each oxide, which the added thickness mostly repeats.", "note": "This is one small glass. Its step scatters from glass to glass by 0.6 to 1.2 V, depending on the layer, so only the mean of many is a prediction. A state's shares are as our DFT code divides it among the atoms, and another division would give other shares.", "caution": "Some of these results are doubtful; see the notes after them.", "zero_of_the_shifts": "The blank only adds HfO₂ to HfO₂, which should shift nothing, yet its vacuum step lies 0.26 ± 0.05 V from that of the stack with no layer, for an unknown cause. So the zero of these shifts is unsure by about that much, and those from the blank were mostly more negative than the measured ones. This layer's mean shift is negative from the blank and positive from the stack with no layer, so the calculation doesn't show which way it moves a threshold.", "threshold_shift_of_all_cells_V": {"mean": -0.234, "standard_error": 0.068, "cells": 128, "mean_from_the_stack_with_no_layer": 0.031}, "r2SCAN": {"vacuum_step_hafnia_less_silica_eV": -1.142, "slab_gap_eV": 2.825, "highest_filled_state_shares": {"O": 0.94, "Si": 0.0, "Hf": 0.06, "Ti": 0.0, "Tb": 0.0}, "lowest_empty_state_shares": {"O": 0.2, "Si": 0.0, "Hf": 0.03, "Ti": 0.75, "Tb": 0.01}, "threshold_shift_V": -0.227, "largest_force_left_eV_per_angstrom": 0.082, "dopants": {"Tb": {"effective_coordination_number": 5.59, "oxygen_bond_angstrom": 2.3, "share_of_its_oxygens_on_Si": 0.4, "share_of_its_oxygens_on_Hf": 0.4}, "Ti": {"effective_coordination_number": 3.89, "oxygen_bond_angstrom": 1.827, "share_of_its_oxygens_on_Si": 0.38, "share_of_its_oxygens_on_Hf": 0.38}}, "Si_O_Si_bridges": 42, "oxygens_on_one_Si": 12, "O_O_bonds": 0}, "structure_from_the_learned_potentials": {"cell_angstrom": [10.5, 10.5, 29.0], "elements": "O O Si O O O O Si Si O O Si O O O Si O O Si Si Si O O Si O O O Si O O Si Si O O O O O Si Si O O O Si Si O O Si O O Si O O O O O O O O O Si O Si Si O O O O Si Si O O Si Hf O O O Hf Hf O O O Hf O Hf O Hf Hf O O Hf Hf O O O O Hf O O O O Hf Hf O Hf Hf O O O O O O O O O Hf Hf Hf Hf O O O O O Hf O O Hf O O O O Hf O O O Hf Hf O O O Hf O O O O Ti O O O Tb O O O O O Ti Tb Tb O Ti O O Tb O O Ti", "tags": "1000101110101100011011011111001100111011010100010001010111100101000010001122121211112122222221222112121221121122111212221221111111121222112212211111111111111111111111", "positions_angstrom": [[9.753, 2.776, 11.056], [0.514, 7.755, 8.048], [7.578, 5.099, 6.086], [5.448, 2.96, 7.441], [9.981, 0.302, 11.779], [6.96, 9.418, 5.869], [8.5, 6.061, 12.14], [8.108, 2.768, 11.21], [2.806, 0.445, 9.671], [1.35, 4.02, 5.502], [7.51, 6.62, 14.987], [0.034, 3.964, 6.486], [1.474, 1.229, 10.269], [1.536, 7.133, 14.39], [3.249, 5.728, 5.732], [6.077, 6.374, 8.34], [7.47, 6.648, 5.513], [9.744, 6.236, 9.671], [0.374, 1.601, 11.432], [3.808, 7.034, 6.496], [5.851, 4.674, 10.578], [7.31, 3.986, 10.517], [5.039, 7.69, 5.668], [8.986, 9.514, 11.56], [2.271, 4.175, 11.739], [8.146, 9.578, 10.144], [7.512, 1.493, 10.43], [4.014, 9.703, 12.462], [6.71, 7.757, 7.773], [0.316, 5.029, 7.678], [7.919, 0.424, 9.293], [1.015, 5.75, 15.048], [4.504, 6.445, 7.87], [2.979, 3.756, 7.573], [5.728, 0.366, 17.864], [2.587, 9.215, 13.118], [8.399, 8.878, 16.06], [4.164, 3.02, 8.398], [1.875, 3.562, 13.208], [8.027, 9.357, 12.818], [4.05, 3.232, 5.25], [1.876, 5.914, 9.594], [5.555, 2.891, 5.834], [9.686, 6.644, 11.248], [9.461, 0.794, 8.68], [3.743, 1.508, 8.806], [9.966, 0.881, 7.151], [3.625, 10.433, 11.022], [0.534, 10.145, 6.838], [2.902, 4.169, 5.982], [2.411, 9.718, 8.578], [6.049, 6.158, 9.917], [6.595, 4.036, 5.322], [3.092, 6.644, 11.803], [0.008, 2.388, 6.874], [9.934, 8.233, 11.389], [4.83, 10.368, 13.737], [5.084, 8.491, 12.043], [0.558, 6.039, 11.874], [0.559, 6.25, 8.689], [9.084, 4.483, 5.921], [1.862, 8.744, 14.506], [1.488, 8.949, 7.492], [4.705, 3.844, 9.742], [8.576, 0.774, 6.341], [6.12, 1.372, 5.659], [6.996, 5.216, 7.622], [7.029, 0.372, 6.595], [1.958, 5.672, 11.201], [2.605, 8.134, 6.606], [6.599, 0.377, 8.22], [6.583, 7.89, 6.149], [1.749, 2.052, 18.32], [2.929, 8.974, 20.094], [6.481, 5.499, 23.742], [1.562, 0.251, 21.936], [4.483, 3.78, 19.572], [2.673, 8.998, 22.218], [8.282, 3.496, 18.098], [9.339, 3.749, 21.738], [5.544, 1.98, 19.94], [1.643, 5.5, 18.334], [7.727, 2.851, 12.8], [9.526, 3.77, 19.577], [4.039, 2.001, 23.707], [1.685, 8.968, 18.435], [0.086, 0.247, 23.324], [4.092, 0.251, 21.742], [9.287, 2.0, 23.698], [2.676, 2.0, 22.227], [7.923, 5.498, 22.214], [9.286, 5.503, 23.694], [6.482, 8.994, 23.743], [2.984, 1.945, 19.965], [1.23, 1.999, 23.75], [5.338, 0.245, 23.327], [4.089, 3.748, 21.743], [0.482, 7.303, 17.943], [0.222, 1.941, 19.78], [6.808, 3.746, 21.936], [4.342, 7.126, 19.697], [5.336, 7.246, 23.321], [5.216, 2.311, 15.285], [5.337, 3.747, 23.328], [7.925, 1.998, 22.22], [8.3, 5.512, 20.154], [0.211, 9.024, 19.81], [1.559, 3.749, 21.937], [7.847, 3.387, 15.325], [5.48, 8.858, 19.451], [9.336, 7.247, 21.731], [6.809, 0.247, 21.933], [0.564, 3.723, 18.071], [5.432, 5.531, 19.566], [6.947, 2.093, 18.416], [0.084, 3.748, 23.326], [7.02, 9.156, 18.134], [2.673, 5.5, 22.221], [1.229, 5.501, 23.744], [9.341, 0.252, 21.736], [8.046, 7.244, 18.022], [4.087, 7.246, 21.737], [6.482, 1.995, 23.747], [4.401, 0.234, 19.623], [8.182, 1.915, 20.114], [0.507, 0.225, 17.819], [9.61, 0.277, 19.624], [5.653, 8.488, 16.556], [3.036, 3.898, 18.144], [3.186, 7.323, 17.984], [3.085, 0.047, 18.106], [0.084, 7.248, 23.318], [8.139, 9.048, 19.945], [1.556, 7.249, 21.926], [4.039, 8.996, 23.693], [7.923, 8.997, 22.213], [3.902, 3.699, 16.157], [8.292, 0.352, 17.971], [6.807, 7.248, 21.925], [1.231, 8.995, 23.743], [9.446, 7.145, 19.622], [9.288, 8.999, 23.688], [4.037, 5.501, 23.698], [1.139, 2.148, 12.796], [2.874, 5.586, 20.056], [6.901, 2.21, 14.496], [0.581, 9.619, 14.903], [0.211, 5.538, 19.755], [2.002, 5.303, 16.225], [4.176, 0.385, 16.078], [9.964, 5.975, 15.534], [5.445, 5.102, 12.102], [3.094, 3.634, 14.227], [2.716, 1.994, 16.464], [5.382, 3.241, 17.758], [8.624, 7.092, 16.255], [8.639, 4.9, 13.913], [9.576, 0.182, 15.948], [7.534, 0.608, 15.02], [4.285, 7.306, 16.155], [4.727, 7.211, 14.287], [4.67, 5.612, 16.383], [6.659, 8.922, 14.282], [2.954, 8.869, 15.756], [0.689, 4.502, 13.982], [4.694, 6.753, 12.529]]}, "structure_after_r2SCAN": {"cell_angstrom": [10.5, 10.5, 29.0], "elements": "O O Si O O O O Si Si O O Si O O O Si O O Si Si Si O O Si O O O Si O O Si Si O O O O O Si Si O O O Si Si O O Si O O Si O O O O O O O O O Si O Si Si O O O O Si Si O O Si Hf O O O Hf Hf O O O Hf O Hf O Hf Hf O O Hf Hf O O O O Hf O O O O Hf Hf O Hf Hf O O O O O O O O O Hf Hf Hf Hf O O O O O Hf O O Hf O O O O Hf O O O Hf Hf O O O Hf O O O O Ti O O O Tb O O O O O Ti Tb Tb O Ti O O Tb O O Ti", "tags": "1000101110101100011011011111001100111011010100010001010111100101000010001122121211112122222221222112121221121122111212221221111111121222112212211111111111111111111111", "positions_angstrom": [[9.771, 2.691, 10.936], [0.514, 7.755, 8.048], [7.578, 5.099, 6.086], [5.448, 2.96, 7.441], [9.961, 0.206, 11.654], [6.96, 9.418, 5.869], [8.518, 5.978, 12.047], [8.137, 2.684, 11.068], [2.811, 0.435, 9.621], [1.35, 4.02, 5.502], [7.522, 6.476, 14.808], [0.034, 3.964, 6.486], [1.452, 1.183, 10.144], [1.538, 6.923, 14.12], [3.249, 5.728, 5.732], [6.077, 6.374, 8.34], [7.47, 6.648, 5.513], [9.733, 6.183, 9.627], [0.357, 1.491, 11.302], [3.808, 7.034, 6.496], [5.941, 4.578, 10.51], [7.38, 3.882, 10.294], [5.039, 7.69, 5.668], [9.022, 9.389, 11.426], [2.159, 3.961, 11.469], [8.201, 9.446, 9.998], [7.512, 1.35, 10.438], [4.0, 9.533, 12.27], [6.71, 7.757, 7.773], [0.316, 5.029, 7.678], [7.933, 0.344, 9.255], [1.001, 5.552, 14.77], [4.504, 6.445, 7.87], [2.979, 3.756, 7.573], [5.704, 0.212, 17.523], [2.561, 9.005, 12.854], [8.346, 8.763, 15.827], [4.164, 3.02, 8.398], [1.858, 3.386, 12.977], [8.035, 9.202, 12.644], [4.05, 3.232, 5.25], [1.912, 5.914, 9.512], [5.555, 2.891, 5.834], [9.725, 6.562, 11.202], [9.461, 0.794, 8.68], [3.743, 1.508, 8.806], [9.966, 0.881, 7.151], [3.635, 10.408, 10.933], [0.534, 10.145, 6.838], [2.902, 4.169, 5.982], [2.411, 9.718, 8.578], [6.053, 6.113, 9.922], [6.595, 4.036, 5.322], [3.184, 6.355, 11.716], [0.008, 2.388, 6.874], [10.023, 8.145, 11.317], [4.793, 10.168, 13.554], [5.074, 8.368, 11.774], [0.602, 5.938, 11.78], [0.559, 6.25, 8.689], [9.084, 4.483, 5.921], [1.808, 8.537, 14.225], [1.488, 8.949, 7.492], [4.716, 3.823, 9.732], [8.576, 0.774, 6.341], [6.12, 1.372, 5.659], [6.996, 5.216, 7.622], [7.029, 0.372, 6.595], [1.971, 5.52, 11.08], [2.605, 8.134, 6.606], [6.599, 0.377, 8.22], [6.583, 7.89, 6.149], [1.731, 1.892, 17.979], [2.904, 8.794, 19.718], [6.465, 5.327, 23.37], [1.546, 0.079, 21.564], [4.469, 3.621, 19.227], [2.657, 8.826, 21.846], [8.243, 3.372, 17.766], [9.323, 3.577, 21.366], [5.54, 1.824, 19.592], [1.625, 5.332, 18.007], [7.72, 2.788, 12.631], [9.505, 3.611, 19.218], [4.023, 1.829, 23.334], [1.66, 8.81, 18.06], [0.071, 0.075, 22.951], [4.076, 0.08, 21.37], [9.272, 1.828, 23.326], [2.66, 1.828, 21.855], [7.907, 5.326, 21.842], [9.27, 5.331, 23.322], [6.467, 8.822, 23.371], [2.975, 1.78, 19.612], [1.214, 1.827, 23.378], [5.322, 0.073, 22.955], [4.074, 3.576, 21.371], [0.418, 7.136, 17.567], [0.218, 1.768, 19.422], [6.792, 3.574, 21.563], [4.33, 6.97, 19.344], [5.32, 7.074, 22.949], [5.155, 2.158, 14.954], [5.321, 3.575, 22.956], [7.909, 1.826, 21.848], [8.286, 5.347, 19.782], [0.198, 8.867, 19.435], [1.543, 3.577, 21.565], [7.825, 3.091, 15.153], [5.461, 8.7, 19.112], [9.321, 7.075, 21.359], [6.793, 0.075, 21.561], [0.536, 3.566, 17.727], [5.409, 5.374, 19.201], [6.934, 1.944, 18.056], [0.068, 3.576, 22.954], [7.008, 9.008, 17.8], [2.657, 5.328, 21.848], [1.213, 5.329, 23.372], [9.325, 0.08, 21.364], [8.008, 7.081, 17.709], [4.071, 7.074, 21.364], [6.466, 1.823, 23.375], [4.387, 0.081, 19.269], [8.176, 1.754, 19.745], [0.472, 0.062, 17.445], [9.595, 0.119, 19.258], [5.593, 8.315, 16.291], [3.002, 3.724, 17.821], [3.14, 7.139, 17.638], [3.046, -0.096, 17.772], [0.068, 7.076, 22.946], [8.128, 8.897, 19.583], [1.54, 7.077, 21.554], [4.023, 8.824, 23.321], [7.907, 8.825, 21.84], [3.866, 3.55, 15.849], [8.269, 0.219, 17.618], [6.791, 7.076, 21.553], [1.215, 8.823, 23.371], [9.432, 6.974, 19.272], [9.272, 8.827, 23.316], [4.021, 5.329, 23.326], [1.141, 1.946, 12.678], [2.865, 5.422, 19.701], [6.839, 2.017, 14.235], [0.487, 9.367, 14.574], [0.202, 5.383, 19.417], [2.013, 5.104, 15.92], [4.153, 0.227, 15.763], [9.97, 5.783, 15.285], [5.628, 4.924, 12.067], [3.127, 3.536, 13.908], [2.669, 1.847, 16.108], [5.345, 3.073, 17.407], [8.692, 6.984, 16.01], [8.562, 4.723, 13.786], [9.534, 0.063, 15.596], [7.413, 0.401, 14.75], [4.236, 7.135, 15.878], [4.774, 7.114, 14.019], [4.668, 5.455, 16.056], [6.629, 8.757, 14.093], [2.871, 8.701, 15.487], [0.659, 4.286, 13.749], [4.814, 6.607, 12.295]]}, "notes_on_the_results": {"known_limit": "Where our DFT code holds a lanthanide's 4f shell in the core, it uses pslibrary's PAW files with an added f projector. That projector was set by agreement with VASP, so a repeat in VASP isn't wholly independent. "}, "run_times": ["melt and quench of 2 cells with the learned potential PET-MAD, 64 runs (166 atoms): 2,041 to 7,983 s each on 4 vCPUs (AMD EPYC, Intel Xeon).", "r²SCAN relaxation in our DFT code, 128 runs (166 atoms): 125 to 1,268 s each on 16 vCPUs (AMD EPYC, Intel Xeon).", "HSE06 single point in our DFT code, 4 runs (166 atoms): 578 to 921 s each on 16 vCPUs (AMD EPYC, Intel Xeon)."]}